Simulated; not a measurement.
{"property": "migration barrier of a dopant or an impurity", "host": "HfO2", "host_structure": "polar orthorhombic", "guest": "B", "defect": "interstitial B", "charge": 3, "unpaired_electrons": 0, "choice_of_charge": "A rough first look in r²SCAN tried the charges +3, +1 and −1. This one was taken as the lowest of those over part of the gap. It needn't be the stable one at a given Fermi level.", "definition": "The highest point of the lowest path that was found on which the guest can travel without end in at least one direction, counted from the defect's lowest form (a form is a relaxed local minimum), at a fixed charge and spin. As for diffusion in equilibrium, the path needn't pass through that form, though a guest that starts there has to get out of it first. The guest may take a host atom's site while that atom stays beside it (within 3.3 Å for the lowest form, unless the path has a lower one, and about 4.7 Å on the way, or 0.3 Å more in the larger cell). It leaves out the energy to form the defect, and any trapping at others.", "method": "Plane-wave PAW DFT in our DFT code, on the host's r²SCAN lattice, with the supercell fixed and all atoms free. Forms were relaxed from many starts and joined by climbing-image elastic bands, in r²SCAN at 420 eV, in 96 sites with one mean-value k-point. The search then went on from its low forms and hops in 288 sites with the Γ point. In all it took 154 relaxations and 123 bands in r²SCAN. r²SCAN's barrier is from single points on the deciding structures, at 520 eV with one mean-value k-point. HSE06's adds to each of those the change from r²SCAN to HSE06 in the 96-site cell, where both relaxed the forms and the bands. HSE06 had no search of its own. The barrier has no spin polarisation. Single points at 420 eV, with the searches' k-points, then tested the lowest form and the highest saddle against r²SCAN's triplet and, if that lay under 2.5 eV above, against a start with opposite spins. Warnings about magnetism can come from those. A charged cell has a uniform background, and no correction, which would nearly cancel in a barrier. There is no zero-point, thermal, spin–orbit or added dispersion term.", "known_errors": "Against measured barriers of interstitials, r²SCAN missed 13 in covalent semiconductors, mostly silicon, by 0.11 eV on average (at worst 0.75 too low); 5 of H, Li and He in TiO₂, SnO₂ and In₂O₃ by 0.42 eV on average (at worst 1.15 too low); and 10 loosely measured ones, most in nitrides, by 0.43 eV on average (at worst 1.15 too low). HSE06 did about as well. None was of a halogen or in HfO₂, ZrO₂ or Al₂O₃, and a measured barrier can include trapping or be along a harder direction. The search can miss a lower form or path. A second one, with other random starts and twice the effort, moved 3 of 97 barriers by over 0.1 eV. VASP, on the same structures, came within 0.02 eV of 18 r²SCAN barriers of closed-shell defects in hosts with a gap, on average, and 0.11 at worst.", "migration_barrier_eV": {"r2SCAN": 0.71, "HSE06": 0.74}, "r2SCAN_barrier_is_for_travel": "along [0 0 1]", "directions": {"about": "These are r²SCAN's as relaxed, and those by extent count from form A. Directions and planes are in the conventional cell, and stand for their equivalents, which together may span more dimensions than one path does. All but the lowest had a lighter search, and so are upper bounds.", "r2SCAN_barriers_by_extent_of_travel_eV": {"along [0 0 1]": 0.71, "within the (0 1 0) plane": 1.39, "in all three dimensions": 2.57}}, "path": {"about": "Structures and energies here are r²SCAN's as relaxed, before the final single points, and energies count from form A. A letter stands for all of a form's copies by symmetry, and a hop may be taken either way. Up to five of the lowest forms are listed, with those on the path. Other atoms than those named may lie well off their sites.", "forms": {"A": {"r2SCAN_energy_eV": 0.0, "is": "B between the sites. Nearest to the guest are 3 O at 1.36 to 1.38 Å."}, "B": {"r2SCAN_energy_eV": 0.01, "is": "B between the sites. Nearest to the guest are 4 O at 1.44 to 1.50 Å."}, "C": {"r2SCAN_energy_eV": 0.15, "is": "B between the sites. Nearest to the guest are 4 O at 1.42 to 1.52 Å."}, "D": {"r2SCAN_energy_eV": 0.22, "is": "B between the sites. Nearest to the guest are 4 O at 1.46 to 1.50 Å."}, "E": {"r2SCAN_energy_eV": 0.36, "is": "B between the sites. Nearest to the guest are 3 O at 1.37 to 1.38 Å."}}, "hops": [{"hop": 1, "between": ["A", "C"], "largest_moves": "O by 0.6 Å and B by 0.5 Å", "r2SCAN_energies_along_it_eV": [0.0, 0.12, 0.34, 0.23, 0.15]}, {"hop": 2, "between": ["C", "D"], "largest_moves": "B by 1.3 Å", "r2SCAN_energies_along_it_eV": [0.15, 0.59, 0.71, 0.46, 0.22], "is_the_highest": true}, {"hop": 3, "between": ["D", "B"], "largest_moves": "B by 1.0 Å", "r2SCAN_energies_along_it_eV": [0.22, 0.61, 0.46, 0.14, 0.01]}, {"hop": 4, "between": ["B", "A"], "largest_moves": "O by 0.7 Å and B by 0.6 Å", "r2SCAN_energies_along_it_eV": [0.01, 0.12, 0.34, 0.11, 0.0]}], "a_sequence_of_hops_that_repeats": [1, 2, 3, 4], "at_the_highest_saddle": "Nearest to the guest are 3 O at 1.38 to 1.39 Å."}, "r2SCAN_as_relaxed_by_sites_in_the_supercell_eV": {"96": 0.75, "288": 0.71, "96, for the larger cell's form and saddle": 0.75}, "structures": {"about": "The cells are the host's r²SCAN ones. The atoms are those within 4.5 Å of the guest, in Å from it, as r²SCAN relaxed them. The saddle needn't lie beside the lowest form.", "space_group": "Pca2_1 (29)", "conventional_cell_ang": [[5.246, 0.0, 0.0], [0.0, 5.03, 0.0], [0.0, 0.0, 5.059]], "supercell_ang": [[10.493, 0.0, 10.118], [10.493, 0.0, -10.118], [0.0, 15.091, -10.118]], "lowest_form": ["B 0.00 0.00 0.00", "O -1.30 0.37 0.09", "O 0.99 0.92 0.20", "O 0.34 -1.26 -0.42", "Hf -1.14 -0.72 -2.05", "Hf 2.22 -0.75 0.93", "Hf -0.72 2.30 0.92", "O -0.13 1.02 -2.42", "O 0.62 -1.61 2.03", "O -0.14 1.09 2.61", "O -2.20 -1.92 -0.56", "Hf 1.64 2.08 -1.82", "Hf -0.69 -3.04 0.84", "O 0.41 3.36 -0.48", "O 0.53 -1.64 -3.01", "O 2.47 0.34 -2.43", "O -2.04 -1.97 2.02", "Hf -3.34 -0.69 0.80", "Hf -1.00 -0.61 3.33", "O 3.03 -2.05 -0.48", "O 2.54 0.36 2.65", "O 3.72 0.36 0.08", "O -2.73 0.39 2.54", "O -2.79 0.34 -2.49", "O -2.25 3.01 -0.43", "Hf 1.66 -3.04 -1.80", "O 1.08 -3.85 0.05", "O 0.56 3.46 2.06", "O -4.08 1.03 0.07", "O 2.98 2.97 -0.48", "Hf 1.62 2.06 3.35", "O -2.08 3.11 2.12", "O -2.14 -2.11 -3.13", "O 3.29 -2.02 2.10"], "highest_saddle": ["B 0.00 0.00 0.00", "O -0.48 0.80 1.01", "O 0.11 -1.35 0.32", "O 0.72 0.64 -1.00", "O -1.69 0.15 -1.36", "Hf 1.99 -1.05 -0.85", "Hf -1.05 2.05 -0.86", "O 2.27 0.09 1.06", "Hf -1.42 -0.97 1.91", "O 0.25 -1.85 -2.08", "Hf 1.46 1.85 1.76", "O 0.31 3.15 0.45", "O -3.03 0.10 1.09", "O -2.33 -2.28 0.52", "Hf -0.90 -3.22 -0.82", "O 0.14 -1.91 2.95", "Hf -1.20 -0.87 -3.31", "O -2.32 2.82 0.49", "O 0.83 0.80 3.50", "Hf -3.53 -0.86 -0.75", "O 2.90 -2.31 0.48", "O 0.18 3.11 -2.11", "O 3.48 0.10 -1.51", "O -2.43 -2.19 -2.03", "O -0.34 0.86 -3.93", "O -1.79 0.11 3.63", "O 2.97 2.79 0.49", "Hf 1.47 -3.37 1.92", "Hf 1.44 1.89 -3.44", "O -0.31 -4.05 1.03", "O 2.91 -2.35 -2.11", "O -2.51 2.84 -2.08", "O 0.17 3.17 2.98", "O 2.75 2.73 -2.04", "Hf 4.03 -0.86 1.78"]}, "warnings_in_any_run_including_those_set_aside": {"cutoff_below_recommended": "The cutoff of 420 eV is below the recommended 500 eV.", "changed_orbitals": "An atom's p, d or f electrons moved to other orbitals or atoms between two SCF runs.", "lost_moment": "An atom or the cell lost its initial magnetic moment.", "changed_spin": "The magnetic moment of an atom or the cell changed by 0.0 Bohr magnetons between two SCF runs.", "neb_end_point": "The first end point is at least 0.357 eV higher than another geometry on the same side of the energy maximum, so the barrier from this end point is underestimated.", "barrier_in_doubt": "The path is highest at an end point, so it has no barrier, to the accuracy of force_tolerance."}, "run_times": ["a first look at one charge, with several r²SCAN relaxations side by side, in our DFT code (97 atoms): 871 s on 16 vCPUs (AMD EPYC).", "a stretch of the search, which is many r²SCAN relaxations and elastic bands, in our DFT code, 5 runs (97 to 289 atoms): 1,865 to 6,729 s each on 16 vCPUs (AMD EPYC).", "r²SCAN single point, in our DFT code, 2 runs (97 atoms): 37 to 41 s each on 16 vCPUs (AMD EPYC).", "r²SCAN single point, at the higher cutoff and on the finer mesh, in our DFT code, 5 runs (289 atoms): 189 to 211 s each on 16 vCPUs (AMD EPYC).", "relaxations in r²SCAN and then in HSE06, in our DFT code, 3 runs (97 atoms): 126 to 157 s each on 16 vCPUs (AMD EPYC).", "elastic bands in r²SCAN and then in HSE06, with their ends' relaxations, in our DFT code, 2 runs (97 atoms): 500 to 513 s each on 16 vCPUs (AMD EPYC).", "HSE06 single point, in our DFT code (97 atoms): 103 s on 16 vCPUs (AMD EPYC).", "r²SCAN single points that test a closed shell against spin-polarised states, in our DFT code, 3 runs (97 to 289 atoms): 94 to 454 s each on 16 vCPUs (AMD EPYC)."]}